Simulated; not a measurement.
{"formula": "CsCeF5", "space_group": "Immm", "property": "electric field gradients and quadrupole couplings", "method": {"name": "r²SCAN", "program": "dft", "known_error": "In our tests on 74 crystals, 83 quadrupole couplings of various elements lay typically 10% from the measured ones, and within 25% four times in five, though small ones can be far off."}, "notes": ["The gradients are for atoms at rest. Vzz is the tensor's principal value of largest size. A coupling is the size of eQVzz/h, for the isotope's tabulated quadrupole moment Q (Stone, IAEA, INDC(NDS)-0833, 2021). A site's number counts its element's sites in the structure's order.", "Spin–orbit coupling is left out, which can move the gradients at and beside Ce. In our tests it moved some heavy elements' by next to nothing, and Bi's in Bi₂Se₃ by over half.", "The remaining notes are on the crystal's structure and ground state.", "The gap of a halide in r²SCAN is typically 25 to 35% too narrow, by our tests."], "values": {"sites": {"Cs": {"Vzz_1e21_V_per_m2": 3.61, "asymmetry": 0.77, "Vzz_axis": "along b", "isotope": "133Cs", "quadrupole_coupling_size_MHz": 0.299, "highest_NQR_line_MHz": 0.06}, "Ce": {"Vzz_1e21_V_per_m2": 16.0, "asymmetry": 0.26}, "F1": {"Vzz_1e21_V_per_m2": 4.34, "asymmetry": 0.27}, "F2": {"Vzz_1e21_V_per_m2": 2.73, "asymmetry": 0.76}, "F3": {"Vzz_1e21_V_per_m2": 3.13, "asymmetry": 0.39}}}, "structure": {"cell": {"a": 4.584, "b": 8.248, "c": 10.1}, "sites": [["Cs", "2a", 0, 0, 0], ["Ce", "2c", 0.5, 0.5, 0], ["F", "2d", 0.5, 0, 0.5], ["F", "4h", 0, 0.259, 0.5], ["F", "4i", 0, 0, 0.2922]], "relaxed_in": "r²SCAN", "starting_structure": "a calculated one from the Alexandria database"}, "ground_state": {"method": "r²SCAN", "program": "dft", "energy_above_hull_meV_per_atom": 94, "magnetic_order": "none"}, "notes_on_the_results": {"notes": ["The remaining notes are on the crystal's structure and ground state.", "The crystal lies 94 meV per atom above another structure of this formula, a measured one (COD 2239415) in space group P2_1/c."]}, "run_times": {"this_property": ["r²SCAN single point with electric field gradients (7 atoms, 256 k-points): 15 s on 4 vCPUs (AMD EPYC)."]}}